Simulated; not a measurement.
{"formula": "InSe", "space_group": "P6_3/mmc", "property": "point defect", "of": {"defect": "Br on Se's site"}, "method": {"name": "HSE06 supercell at one k-point, with the atoms held where r²SCAN+rVV10 left them after a search in PBEsol, and corrected for its size", "program": "VASP 6.6.1, with our DFT code for the band gap and the permittivities, and pydefect 0.10.1 for the correction", "known_error": "Twenty donors' levels were 0.13 eV from measured ones on average, but the eight deeper than 0.1 eV were 0.3 off and the worst 1.2."}, "notes": ["Charges from +1 to −1 were calculated, in a supercell of 56 atoms whose images lie 10.6 Å apart. There, at one mean-value k-point, away from Γ, VASP relaxed nine defect structures with PBEsol, and then, with r²SCAN+rVV10, the best at each charge that the defect held. A relaxation stops, often at its first step in the second functional, once it is predicted to gain under 4 meV more in the first or 8 meV in the second, and that gain is counted. One that runs out of steps may have up to 50 meV left. The size correction (after Kumagai and Oba) uses a static permittivity of 7.4 to 10.5 by axis.", "A DX centre isn't ruled out, since the search has missed that deep state of charge −1 in other such donors. Only the nearest neighbours are listed, so longer bonds may be left out.", "A shallow level's depth isn't the hybrid's own, since the model takes its mass and permittivity from the study in r²SCAN."], "caution": "The crystal's structure or ground state is in some doubt; see the notes after the results.", "structure": {"cell": {"a": 4.017, "c": 16.931}, "sites": [["In", "4f", "1/3", "2/3", 0.1677], ["Se", "4f", "1/3", "2/3", 0.5928]], "relaxed_in": "r²SCAN+rVV10", "starting_structure": "a calculated one from the Materials Project"}, "values": {"host_band_gap_eV": 1.2, "stable_charges": [1, 0], "transition_levels": [{"charges": "+1/0", "above_valence_band_eV": 1.18, "below_conduction_band_eV": 0.02, "kind": "shallow donor"}]}, "ground_state": {"method": "r²SCAN+rVV10", "program": "our DFT code", "energy_above_hull_meV_per_atom": 0, "magnetic_order": "none"}, "notes_on_the_results": {"notes": ["VASP then ran HSE06 on three of the defect's structures and on the perfect cell, with the atoms held. Those are the states that were stable in r²SCAN or might become so, and the hybrid hasn't tested any other charge. The valence-band top is the perfect cell's highest level, moved by r²SCAN's step from its k-point to the true top, and the gap of 1.2 eV is HSE06's by our DFT code.", "As the Fermi level rises through the gap, the defect's charge goes from +1 to 0. (+1/0) is shallow: no deeper state of its electron was found, and a hydrogen-like model with a calculated band mass of 0.13 free-electron masses binds it by roughly 0.021 eV. No negative state was found to be stable in the gap (though the crossing (+1/−1) lies only 0.14 eV inside the conduction band).", "Counting from the valence-band top, the study from r²SCAN+rVV10's energies, in the same gap, has (+1/0) shallow, about 0.021 eV from the conduction-band bottom by a hydrogen-like model.", "At a charge of +1, it has 3 In at 2.81 Å, where Se had 3 In at 2.64 Å.", "The remaining notes are on the crystal's structure and ground state.", "At its size, the gap in r²SCAN+rVV10 is typically 20 to 40% too narrow, by our tests, and can be under half the real one."]}, "run_times": {"this_property": ["Our DFT code, r²SCAN single point, 2 runs (8 atoms): 5 s (72 k-points) and 9 s (243 k-points) on 4 vCPUs (Intel Xeon 6975P-C).", "Our DFT code, r²SCAN single point with band energies, 3 runs (8 atoms): from 6 s (98 k-points, bands at 4 k-points) to 9 s (128 k-points, bands at 78 k-points) on 4 vCPUs, summing to 23 s.", "Our DFT code, HSE06 single point (8 atoms, 98 k-points): 26 s on 16 vCPUs (AMD EPYC).", "Our DFT code, r²SCAN DFPT Γ-point phonons, permittivity and Born charges with their ground state (8 atoms, 128 k-points, 128-point k-mesh for the density and further k-points of its own for the field's response): 24 s on 16 vCPUs (AMD EPYC).", "pydefect, finite-size charge corrections, 10 runs: 2 to 3 s each on 4 vCPUs (AMD EPYC), summing to 22 s.", "Its runs, timed or not, include those on the perfect crystal, and the semilocal search for the defect's structures."]}}